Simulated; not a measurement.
{"material": "Rh(001) on SrF₂(111) (fluorite structure)", "family": "metal films on oxides and halides", "design": {"metal": "Rh(001)", "substrate": "SrF2(111)"}, "interface": "Rh(001) on SrF₂(111) (fluorite structure)", "metal_structure": "fcc", "model": "A clean film on a clean face, at 0 K. It is strained to a common cell with at least six of its atoms to a layer, and never to a smaller one or a multiple of that, even where the two lattices match, so it usually meets the face at many different sites. The work of adhesion is the work to part them, or twice the metal's surface energy if that is less. The contact angle follows from it by the Young–Dupré equation.", "method": "r²SCAN+rVV10 with PAW at 450 eV, in the DFT code. The learned potential PET-MAD searched for the face's reconstruction and the film's placing, and DFT relaxed the lowest that it found, with the ceramic's lower half held and the film's outer layers rigid. There is no dipole correction. Each material's crystal and surface energy, and an insulator's band edges, were calculated once beforehand, and aren't among this design's timed runs.", "check_against_measurements": {"summary": "The work of adhesion was compared with published wetting, mostly read at second hand (Harding 1970, Ogino 1973, Li 1992, Gladkikh 2015, and others). Nearly all is of liquid drops, whose works were divided by 0.78, the median ratio of the liquids' measured tensions to the calculated surface energies. On 46 pairs, changes were 0.73 J/m² off, against 0.84 for predicting none, but changes of substrate alone were no better than predicting none, and Fe, Co and Ni on silica came out about 1 J/m² too low. So the least change is supported only for a change of metal. A single contact angle, fitted to all pairs, does better, at 0.60. Pairs that reacted in the laboratory were left out, though some are allowed here, such as Ti on MgO. The angle was not scored, and the height and the barrier are unchecked. Three pairs that were found later, on Y₂O₃ and BaTiO₃, were missed by 0.4 to 0.6 J/m², and leave those figures nearly as they are. Only 16 of the listed crystals were compared, so the rest are unchecked, as are films of Sb, Bi and compounds.", "properties": {"work of adhesion": {"bar": "missed, with an error in a change of 0.73 J/m² where at most 0.45 was allowed, and 73% of signs right where 80% were needed", "least_change_taken_as_resolved": "0.8 J/m²"}}, "failed": {"a work of adhesion's change between two substrates": "an error in a change of 0.68 J/m², against a bar of 0.45 and 0.60 for predicting no change"}}, "work_of_adhesion_J_per_m2": 0.64, "work_to_part_J_per_m2": 0.64, "work_to_part_before_sides_relax_J_per_m2": 0.71, "work_to_part_by_PET_MAD_J_per_m2": 0.33, "given_back_as_sides_relax_J_per_m2": {"film": 0.04, "ceramic": 0.03}, "contact_angle_degrees": 142, "metal_surface_energy_J_per_m2": 3.08, "ceramic_surface_energy_mean_of_both_faces_J_per_m2": 0.53, "first_layer_above_highest_ceramic_atom_angstrom": 2.29, "first_layer_to_nearest_ceramic_atom": {"Rh–F": {"least_angstrom": 2.29, "mean_angstrom": 2.82, "film_atoms": 12, "film_atoms_near_the_least": 4, "near_means_within_angstrom": 0.35}, "Rh–Sr": {"least_angstrom": 3.27, "mean_angstrom": 3.53, "film_atoms": 12, "film_atoms_near_the_least": 7, "near_means_within_angstrom": 0.35}}, "in_the_top_angstrom_of_a_cell_of_the_bare_face": "1 F and 1 Sr", "area_angstrom2": 86.3, "film_principal_strains": [0.036, -0.0326], "angle_as_laid_between_film_shortest_in_plane_bond_and_face_shortest_repeat_degrees": 0.0, "k_mesh": [3, 3, 1], "electron_barrier_with_HSE06_edges_eV": 3.85, "ceramic_HSE06_gap_on_its_mesh_eV": 9.11, "barrier_range_over_the_middle_atoms_eV": 0.13, "barrier_definition": "The bulk's HSE06 conduction edge, lined up on the electrostatic potential at the slab's middle atoms, less the slab's r²SCAN+rVV10 Fermi level. The range is the span of those atoms' line-ups. That span is between single sites of a thin, relaxed slab, and isn't the mean's error. In 173 test designs the innermost atoms alone moved the mean by at most about 0.25 eV.", "bulk_HSE06_and_r2SCAN_edges_seconds_on_16_CPUs": 8, "structure_relaxed_by_PET_MAD": {"cell_angstrom": [[-4.075, 7.059, 0.0], [-8.151, -7.059, 0.0], [0.0, 0.0, 27.348]], "elements": ["F", "F", "F", "F", "F", "F", "Sr", "Sr", "Sr", "Sr", "Sr", "Sr", "F", "F", "F", "F", "F", "F", "F", "F", "F", "F", "F", "F", "Sr", "Sr", "Sr", "Sr", "Sr", "Sr", "F", "F", "F", "F", "F", "F", "F", "F", "F", "F", "F", "F", "Sr", "Sr", "Sr", "Sr", "Sr", "Sr", "F", "F", "F", "F", "F", "F", "Rh", "Rh", "Rh", "Rh", "Rh", "Rh", "Rh", "Rh", "Rh", "Rh", "Rh", "Rh", "Rh", "Rh", "Rh", "Rh", "Rh", "Rh", "Rh", "Rh", "Rh", "Rh", "Rh", "Rh", "Rh", "Rh", "Rh", "Rh", "Rh", "Rh", "Rh", "Rh", "Rh", "Rh", "Rh", "Rh", "Rh", "Rh", "Rh", "Rh", "Rh", "Rh", "Rh", "Rh", "Rh", "Rh", "Rh", "Rh"], "positions_angstrom": [[-4.069, 2.352, 5.5], [-10.182, -1.177, 5.5], [-2.031, -1.177, 5.5], [-8.144, -4.706, 5.5], [-6.106, -1.177, 5.5], [-8.144, 2.352, 5.5], [-6.109, 1.176, 6.324], [-4.071, 4.706, 6.324], [-4.071, -2.353, 6.324], [-2.033, 1.176, 6.324], [-8.146, -2.353, 6.324], [-10.184, 1.176, 6.324], [-8.145, 0.001, 7.172], [-6.108, 3.53, 7.172], [-6.108, -3.529, 7.172], [-4.07, 0.001, 7.172], [-10.183, -3.529, 7.172], [-12.22, 0.001, 7.172], [-6.111, 1.176, 8.812], [-4.074, 4.705, 8.812], [-4.074, -2.354, 8.812], [-2.036, 1.176, 8.812], [-8.149, -2.354, 8.812], [-10.187, 1.176, 8.812], [-8.151, -0.0, 9.662], [-6.113, 3.529, 9.662], [-6.113, -3.529, 9.662], [-4.075, -0.0, 9.662], [-2.038, 3.529, 9.662], [0.0, 0.0, 9.662], [-4.065, 2.355, 10.536], [-10.18, -1.172, 10.54], [-2.05, -1.179, 10.531], [-8.154, -4.701, 10.528], [-6.106, -1.169, 10.545], [-8.153, 2.35, 10.548], [-8.113, -0.014, 12.217], [-6.078, 3.519, 12.181], [-6.132, -3.496, 12.189], [-4.079, 0.035, 12.203], [-2.051, 3.535, 12.198], [-4.102, 7.05, 12.163], [-4.061, 2.373, 13.026], [-10.198, -1.152, 13.015], [-2.058, -1.182, 13.009], [-8.148, -4.706, 12.998], [-6.099, -1.172, 13.043], [-8.149, 2.356, 13.03], [-6.052, 1.233, 13.922], [-4.103, 4.77, 13.897], [-4.045, -2.365, 13.764], [-2.001, 1.143, 13.897], [-8.225, -2.39, 13.912], [-10.209, 1.188, 13.732], [-20.058, 0.675, 16.253], [-17.669, 1.884, 16.146], [-15.273, 3.043, 16.242], [-21.048, -2.841, 16.141], [-18.661, -1.654, 16.295], [-16.312, -0.482, 16.235], [-13.93, 0.695, 16.122], [-19.675, -5.185, 16.241], [-17.328, -4.015, 16.26], [-19.029, 4.213, 16.205], [-16.611, 5.405, 16.119], [-22.405, -0.488, 16.269], [-21.907, 1.284, 18.076], [-19.534, 2.459, 18.067], [-17.175, 3.621, 18.004], [-14.768, 4.807, 18.057], [-20.549, -1.082, 18.073], [-18.175, 0.12, 18.066], [-15.797, 1.283, 18.046], [-13.4, 2.471, 18.019], [-19.196, -3.43, 18.081], [-16.8, -2.244, 18.067], [-14.421, -1.056, 18.018], [-12.088, 0.081, 18.021], [-20.041, 0.694, 19.954], [-17.664, 1.87, 19.954], [-15.286, 3.047, 19.954], [-21.06, -2.836, 19.954], [-18.682, -1.659, 19.954], [-16.305, -0.483, 19.954], [-13.928, 0.694, 19.954], [-19.701, -5.188, 19.954], [-17.324, -4.012, 19.954], [-19.022, 4.223, 19.954], [-16.645, 5.4, 19.954], [-22.418, -0.483, 19.954], [-21.908, 1.282, 21.848], [-19.531, 2.458, 21.848], [-17.154, 3.635, 21.848], [-14.777, 4.811, 21.848], [-20.55, -1.071, 21.848], [-18.173, 0.106, 21.848], [-15.796, 1.282, 21.848], [-13.418, 2.458, 21.848], [-19.192, -3.424, 21.848], [-16.814, -2.247, 21.848], [-14.437, -1.071, 21.848], [-12.06, 0.106, 21.848]]}, "structure_relaxed_by_DFT": {"cell_angstrom": [[-4.075, 7.059, 0.0], [-8.151, -7.059, 0.0], [0.0, 0.0, 27.348]], "elements": ["F", "F", "F", "F", "F", "F", "Sr", "Sr", "Sr", "Sr", "Sr", "Sr", "F", "F", "F", "F", "F", "F", "F", "F", "F", "F", "F", "F", "Sr", "Sr", "Sr", "Sr", "Sr", "Sr", "F", "F", "F", "F", "F", "F", "F", "F", "F", "F", "F", "F", "Sr", "Sr", "Sr", "Sr", "Sr", "Sr", "F", "F", "F", "F", "F", "F", "Rh", "Rh", "Rh", "Rh", "Rh", "Rh", "Rh", "Rh", "Rh", "Rh", "Rh", "Rh", "Rh", "Rh", "Rh", "Rh", "Rh", "Rh", "Rh", "Rh", "Rh", "Rh", "Rh", "Rh", "Rh", "Rh", "Rh", "Rh", "Rh", "Rh", "Rh", "Rh", "Rh", "Rh", "Rh", "Rh", "Rh", "Rh", "Rh", "Rh", "Rh", "Rh", "Rh", "Rh", "Rh", "Rh", "Rh", "Rh"], "positions_angstrom": [[-4.069, 2.352, 5.5], [-10.182, -1.177, 5.5], [-2.031, -1.177, 5.5], [-8.144, -4.706, 5.5], [-6.106, -1.177, 5.5], [-8.144, 2.352, 5.5], [-6.109, 1.176, 6.324], [-4.071, 4.706, 6.324], [-4.071, -2.353, 6.324], [-2.033, 1.176, 6.324], [-8.146, -2.353, 6.324], [-10.184, 1.176, 6.324], [-8.145, 0.001, 7.172], [-6.108, 3.53, 7.172], [-6.108, -3.529, 7.172], [-4.07, 0.001, 7.172], [-10.183, -3.529, 7.172], [-12.22, 0.001, 7.172], [-6.111, 1.176, 8.812], [-4.074, 4.705, 8.812], [-4.074, -2.354, 8.812], [-2.036, 1.176, 8.812], [-8.149, -2.354, 8.812], [-10.187, 1.176, 8.812], [-8.151, 0.0, 9.662], [-6.113, 3.529, 9.662], [-6.113, -3.529, 9.662], [-4.075, 0.0, 9.662], [-2.038, 3.529, 9.662], [0.0, 0.0, 9.662], [-4.063, 2.357, 10.511], [-10.183, -1.175, 10.515], [-2.053, -1.18, 10.502], [-8.157, -4.707, 10.503], [-6.102, -1.168, 10.518], [-8.154, 2.351, 10.52], [-8.104, -0.024, 12.172], [-6.066, 3.518, 12.145], [-6.152, -3.485, 12.149], [-4.083, 0.052, 12.171], [-2.051, 3.532, 12.167], [-4.113, 7.039, 12.13], [-4.056, 2.38, 13.011], [-10.193, -1.156, 12.995], [-2.062, -1.184, 12.978], [-8.144, -4.719, 12.979], [-6.096, -1.168, 13.034], [-8.159, 2.358, 13.0], [-6.072, 1.26, 13.888], [-4.101, 4.784, 13.872], [-4.049, -2.361, 13.659], [-2.003, 1.135, 13.858], [-8.233, -2.408, 13.89], [-10.204, 1.175, 13.616], [-20.062, 0.678, 16.22], [-17.655, 1.857, 16.113], [-15.281, 3.039, 16.227], [-21.062, -2.827, 16.092], [-18.663, -1.657, 16.252], [-16.313, -0.491, 16.21], [-13.917, 0.69, 16.083], [-19.69, -5.168, 16.222], [-17.33, -4.019, 16.22], [-19.028, 4.192, 16.188], [-16.641, 5.405, 16.088], [-22.41, -0.489, 16.233], [-21.905, 1.282, 18.042], [-19.528, 2.455, 18.038], [-17.164, 3.614, 17.984], [-14.765, 4.807, 18.025], [-20.549, -1.081, 18.038], [-18.172, 0.106, 18.038], [-15.794, 1.276, 18.019], [-13.408, 2.47, 17.995], [-19.199, -3.431, 18.05], [-16.8, -2.251, 18.036], [-14.417, -1.065, 17.99], [-12.084, 0.082, 17.993], [-20.039, 0.689, 19.921], [-17.662, 1.866, 19.921], [-15.284, 3.042, 19.921], [-21.058, -2.84, 19.921], [-18.681, -1.664, 19.921], [-16.303, -0.487, 19.921], [-13.926, 0.689, 19.921], [-19.699, -5.193, 19.921], [-17.322, -4.016, 19.921], [-19.02, 4.219, 19.921], [-16.643, 5.395, 19.921], [-22.416, -0.487, 19.921], [-21.907, 1.278, 21.815], [-19.53, 2.454, 21.815], [-17.152, 3.63, 21.815], [-14.775, 4.807, 21.815], [-20.548, -1.075, 21.815], [-18.171, 0.101, 21.815], [-15.794, 1.278, 21.815], [-13.417, 2.454, 21.815], [-19.19, -3.428, 21.815], [-16.813, -2.252, 21.815], [-14.436, -1.075, 21.815], [-12.058, 0.101, 21.815]]}, "run_times": ["search of a film's placings with PET-MAD (102 atoms): 39 s on 16 vCPUs (Intel Xeon).", "r²SCAN+rVV10 relaxation of a slab, 5 runs (48 to 102 atoms): 28 to 168 s each on 16 vCPUs (AMD EPYC, Intel Xeon).", "r²SCAN+rVV10 levels of a slab (102 atoms): 67 s on 16 vCPUs (AMD EPYC)."]}